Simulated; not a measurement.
{"formula": "C20H30Li2N2O12", "space_group": "P-1", "property": "effective masses", "method": {"name": "r²SCAN+rVV10 without spin–orbit coupling or phonons, as the bare bands' conductivity masses, averaged over each edge's carriers at 300 K", "program": "The DFT code and BoltzTraP2 26.3.1"}, "notes": ["A carrier's mass is the harmonic mean over directions.", "The distance to the next band is the least at one k-point, among the states within 0.1 eV of the edge.", "A density-of-states mass gives the effective density of states at 300 K, and can lie under the conductivity mass where a band isn't parabolic.", "Values are capped at 50 mₑ. A heavier mass is only rough, and the interpolation's noise can make it far too light.", "Coordinates of k are in the reciprocal axes of the conventional cell.", "The remaining notes are on the crystal's structure and ground state.", "In a crystal of molecules, the gap in r²SCAN+rVV10 was typically 35 to 45% narrower than by G₀W₀ in our tests."], "values": {"electron_mass_mₑ": "over 50", "electron_masses_by_direction_mₑ": {"at 7° from [1−10]": 25, "at 15° from [110]": "over 50", "at 9° from the normal to the ab plane": "over 50"}, "electron_density_of_states_mass_mₑ": 16, "effective_density_of_conduction_states_at_300_K_per_cm3": 1.5e+21, "conduction_bottom_at": "zone-boundary point k = (0, 0.5, −0.5)", "distance_to_the_next_conduction_band_eV": 1.23, "hole_mass_mₑ": 13, "hole_masses_by_direction_mₑ": {"at 6° from a": 4.9, "at 7° from b": "over 50", "normal to the ab plane": "over 50"}, "hole_density_of_states_mass_mₑ": 10, "effective_density_of_valence_states_at_300_K_per_cm3": 8.3e+20, "valence_top_at": "zone-boundary point k = (0, 0.5, −0.5)", "distance_to_the_next_valence_band_eV": 0.99}, "structure": {"cell": {"a": 7.371, "b": 8.11, "c": 10.412, "alpha": 99.23, "beta": 107.92, "gamma": 90.47}, "sites": [["Li", "2i", 0.2286, 0.1614, 0.4465], ["C", "2i", 0.0161, 0.4278, 0.1169], ["C", "2i", 0.0216, 0.3546, 0.2405], ["C", "2i", 0.1119, 0.4496, 0.9192], ["C", "2i", 0.133, 0.3761, 0.0345], ["C", "2i", 0.2338, 0.0558, 0.8608], ["C", "2i", 0.3028, 0.9841, 0.7563], ["C", "2i", 0.3443, 0.1815, 0.9628], ["C", "2i", 0.41, 0.8349, 0.1461], ["C", "2i", 0.4804, 0.0385, 0.7527], ["C", "2i", 0.4787, 0.7635, 0.0407], ["O", "2i", 0.0529, 0.2764, 0.5361], ["O", "2i", 0.0848, 0.586, 0.6887], ["O", "2i", 0.1291, 0.2381, 0.2714], ["O", "2i", 0.2115, 0.9235, 0.4121], ["O", "2i", 0.455, 0.5722, 0.686], ["O", "2i", 0.485, 0.2803, 0.5187], ["N", "2i", 0.2727, 0.2604, 0.0693], ["H", "2i", 0.011, 0.6718, 0.5453], ["H", "2i", 0.0793, 0.3715, 0.6114], ["H", "2i", 0.1081, 0.8595, 0.4261], ["H", "2i", 0.0937, 0.0159, 0.8623], ["H", "2i", 0.1998, 0.4118, 0.8547], ["H", "2i", 0.2382, 0.1829, 0.1273], ["H", "2i", 0.2173, 0.8862, 0.677], ["H", "2i", 0.2719, 0.7918, 0.1494], ["H", "2i", 0.319, 0.8514, 0.4303], ["H", "2i", 0.3283, 0.5833, 0.6969], ["H", "2i", 0.3954, 0.6646, 0.961], ["H", "2i", 0.4671, 0.0176, 0.3294], ["H", "2i", 0.4537, 0.3734, 0.2258], ["H", "2i", 0.4848, 0.3748, 0.5906], ["H", "2i", 0.4914, 0.6689, 0.555]], "relaxed_in": "r²SCAN+rVV10", "starting_structure": "a measured one from the Crystallography Open Database"}, "ground_state": {"method": "r²SCAN+rVV10", "program": "dft", "energy_above_hull_meV_per_atom": 109, "magnetic_order": "none"}, "notes_on_the_results": {"notes": ["Electrons, whose edge lies at the zone-boundary point k = (0, 0.5, −0.5): 25.1 mₑ at 7° from [1−10], 85 at 15° from [110] and 130 at 9° from the normal to the ab plane, with a harmonic mean of 51. Their density-of-states mass, with all bands and valleys, is 15.6 mₑ. At the edge's own wavevector, the next band lies 1.38 eV higher. Among the states within 0.1 eV of the edge, that vertical distance falls to about 1.23 eV.", "Holes, whose edge lies at the zone-boundary point k = (0, 0.5, −0.5): 4.91 mₑ at 6° from a, 55 at 7° from b and 1200 normal to the ab plane, with a harmonic mean of 13.5. Their density-of-states mass, with all bands and valleys, is 10.3 mₑ. At the edge's own wavevector, the next band lies 1.11 eV lower. Among the states within 0.1 eV of the edge, that vertical distance falls to about 0.99 eV.", "The remaining notes are on the crystal's structure and ground state.", "Its volume ends 5% smaller than in the measured structure from which it began. The calculation leaves out thermal and zero-point expansion."], "on_the_method": {"known_error": "We have no test on crystals of molecules or on bands as narrow as its electrons' and holes', whose masses depend strongly on the functional, and whose real carriers often hop as small polarons."}}, "run_times": {"this_property": ["r²SCAN+rVV10 single point with band energies, 4 runs (66 atoms, 18 k-points): from 14 s (bands at 51 k-points) to 63 s (bands at 320 k-points) on 16 vCPUs, summing to 2.5 min.", "BoltzTraP2, band interpolation and Boltzmann transport (66 atoms, 2 bands, 181 irreducible k-points): 3 s on 4 vCPUs (Intel Xeon).", "Together these used 40 vCPU-minutes."]}}